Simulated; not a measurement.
{"formula": "La2Co2Ge2C", "space_group": "C2/m", "property": "magnetic ground state among collinear orders", "method": {"name": "r²SCAN", "program": "dft", "known_error": "On metals of V to Ni other than oxides and halides in our tests, it told rightly whether a magnet has a net moment or is an antiferromagnet in 82 of 96, made strong magnets' net moments 14% too large on average, and gave moments to 13 of 22 that have no magnetic order. Its competing phases and elements may have used one too. Put on one zero, their energies agreed within 0.13 meV per atom in nine of ten, but about one magnetic run in fifty ended in another state."}, "notes": ["The moments are spins alone, and a site's is that within a sphere whose radius is about 0.4 of its atom's shortest bond.", "Plain r²SCAN's moments in the antiferromagnetic metals that we tested were about right where the measured ones are large, but 1 to 2 μB too high where those are about 2 μB or less. Plain r²SCAN also gives moments, small or large, to many metals that have no magnetic order."], "caution": "Some of these results are doubtful; see the notes after them.", "values": {"magnetic_order": "antiferromagnetic", "kind_of_order_is_decided_in_this_method": true, "net_moment_μB_per_formula_unit": 0.0, "site_moments_μB": {"Co": [0.8, -0.8]}, "list_of_orders": [{"order": "spins opposed in half of the Co–Co pairs at 3.09 Å, all at 3.51 Å, all at 5.91 Å, half at 5.94 Å, half at 6.53 Å and all at 6.56 Å", "energy_meV_per_magnetic_atom": -27}, {"order": "the ground state's order (spins opposed in half of the Co–Co pairs at 3.09 Å, all at 3.51 Å, all at 5.91 Å, half at 5.94 Å, half at 6.53 Å and none at 6.56 Å)", "energy_meV_per_magnetic_atom": -26}, {"order": "spins opposed in half of the Co–Co pairs at 3.09 Å, all at 3.51 Å, none at 5.91 Å, half at 5.94 Å, half at 6.53 Å and none at 6.56 Å", "energy_meV_per_magnetic_atom": -24}, {"order": "spins opposed in half of the Co–Co pairs at 3.09 Å, all at 3.51 Å, none at 5.91 Å, half at 5.94 Å, half at 6.53 Å and all at 6.56 Å", "energy_meV_per_magnetic_atom": -24}, {"order": "parallel spins (0.4 μB on Co)", "energy_meV_per_magnetic_atom": 0}, {"order": "spins opposed in all of the Co–Co pairs at 3.09 Å, all at 3.51 Å, all at 5.91 Å, none at 5.94 Å, all at 6.53 Å and all at 6.56 Å (0.2 μB on Co)", "energy_meV_per_magnetic_atom": 5.9}]}, "structure": {"cell": {"a": 11.177, "b": 4.077, "c": 7.172, "beta": 127.87}, "sites": [["La", "4i", 0.4433, 0, 0.6988], ["Co", "4i", 0.1819, 0, 0.0718], ["Ge", "4i", 0.1849, 0, 0.7424], ["C", "2a", 0, 0, 0]], "relaxed_in": "r²SCAN", "starting_structure": "a calculated one from the Alexandria database"}, "ground_state": {"method": "r²SCAN", "program": "dft", "energy_above_hull_meV_per_atom": 0}, "notes_on_the_results": {"notes": ["By their coarse meshes of k-points, the list's energies can be several meV off.", "Spins are opposed in half of the Co–Co pairs at 3.08 Å and in all at 3.53 Å. The spins form (111) layers 1.4 Å apart, two up and two down.", "This is the lowest state found from 15 collinear starts. The list's distances and energies, per Co, are from rougher runs with fewer k-points, on the structure relaxed from parallel spins. With the two compared states relaxed and with the full k-points, this state lies 29 meV per Co below parallel spins. The order that is lowest in the list ends 0.5 meV per Co above this one. The list leaves out further states, from −20 up."]}}